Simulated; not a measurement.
{"formula": "Ir2S3", "space_group": "R-3c", "property": "Mössbauer parameters", "of": {"nucleus": "193Ir"}, "method": {"name": "r²SCAN", "program": "dft", "known_error": "These runs use's own PAW data, which differ from the ground state's."}, "notes": ["Spin–orbit coupling is left out, which can move the gradients at and beside Ir. In our tests it moved some heavy elements' by next to nothing, and Bi's in Bi₂Se₃ by over half.", "The remaining notes are on the crystal's structure and ground state.", "The gap in r²SCAN is typically 20 to 30% too narrow, by our tests."], "values": {"sites": {"Ir": {"isomer_shift_mm_per_s": -0.61, "quadrupole_splitting_mm_per_s": 0.54, "Vzz_1e21_V_per_m2": 3.48, "asymmetry": 0, "Vzz_axis": "along c"}}}, "structure": {"cell": {"a": 5.999, "c": 15.771}, "sites": [["Ir", "12c", 0, 0, 0.1483], ["S", "18e", 0.2969, 0, 0.25]], "relaxed_in": "r²SCAN", "starting_structure": "a calculated one from the Materials Project"}, "ground_state": {"method": "r²SCAN", "program": "dft", "energy_above_hull_meV_per_atom": 0, "magnetic_order": "none"}, "notes_on_the_results": {"notes": ["The parameters are for atoms at rest. Velocities are for the γ ray of 73 keV. The splitting has the sign of eQVzz, for the ground level's tabulated quadrupole moment Q of +751 mb (Stone, IAEA, INDC(NDS)-0833, 2021).", "By Löwdin's projections in the DFT code, Ir's d orbitals hold 7.86 electrons, and dxy + dx²−y² − (dxz + dyz)/2 − dz² is −0.01, with z along the axis of Vzz. These counts move charge from anions to cations, so they compare only between sites with like neighbours, and to about 0.03 electron. A positive imbalance makes Vzz more positive, but uneven p orbitals, which aren't counted, often outweigh it.", "The isomer shift is against Ir metal, from the density at the nucleus by a straight line that is fitted to the measured shifts of 7 sites. So few sites make the known error itself unsure, and five of them are complex ions, which we calculated in salts of our own choice."]}, "run_times": {"this_property": ["r²SCAN single point with electric field gradients (10 atoms, 320 k-points): 9 s on 4 vCPUs (Intel Xeon).", "r²SCAN single point (10 atoms, 320 k-points): 12 s on 4 vCPUs (AMD EPYC).", "Together these used 84 vCPU-seconds."]}}